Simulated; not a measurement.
{"formula": "Bi3Te2S", "space_group": "P-3m1", "property": "dilute substitutional solute", "of": {"solute": "Mg"}, "method": {"name": "r²SCAN+rVV10 supercell, relaxed in a fixed cell and corrected for its strain", "program": "dft", "known_error": "In pure non-magnetic metals, plain r²SCAN missed 22 measured heats of solution by 0.13 eV on average and up to 0.5, 32 changes of volume by 0.6 Å³ and up to 3.8, with transition metals' the worst, and 18 bindings with a vacancy by 0.07 eV and up to 0.2, and all three heats at saturation were 0.3 to 0.7 eV too high; no compound was checked."}, "notes": ["One atom of Mg took the place of one of Bi or S or Te in a supercell of 84 atoms that repeats every 11.4 Å, and the atoms were relaxed in the fixed cell. Each of six unlike sites was calculated.", "An element's sites are numbered in the order in which the structure lists them.", "The values leave out spin–orbit coupling.", "The remaining notes are on the crystal's structure and ground state.", "The ground state's two gaps alone don't show whether spin–orbit coupling has inverted the bands."], "caution": "Some of these results are doubtful; see the notes after them.", "structure": {"cell": {"a": 4.317, "c": 24.045}, "sites": [["Bi", "2c", 0, 0, 0.1038], ["Bi", "2d", "1/3", "2/3", 0.2764], ["Bi", "2d", "1/3", "2/3", 0.5354], ["Te", "2c", 0, 0, 0.3502], ["Te", "2d", "1/3", "2/3", 0.8092], ["S", "2d", "1/3", "2/3", 0.0529]], "relaxed_in": "r²SCAN+rVV10", "starting_structure": "a calculated one from the Materials Project"}, "values": {"replaces": "Bi", "site": ["Bi", "2c", 0, 0, 0.1038], "heat_of_solution_from_its_element_eV": -1.92, "chemical_potential_of_the_replaced_atom_for_that_heat_from_its_element_eV": 0.0, "heat_of_solution_at_saturation_eV": 0.72, "change_of_volume_Å3_per_solute_atom": -9.0}, "ground_state": {"method": "r²SCAN+rVV10", "program": "dft", "energy_above_hull_meV_per_atom": 53, "magnetic_order": "none"}, "notes_on_the_results": {"notes": ["Its heat of solution on Bi1 is −1.92 eV, counted from hcp Mg (space group P6_3/mmc), so dissolving it gives off heat. By these energies the host lies above a mixture of other phases, and so can't grow in equilibrium. The conditions that those would set stand in for its growth, with a chemical potential, counted from the element at 0 K, of 0.00 eV for Bi. The heat would be −1.59 eV on Bi2, −0.48 eV on S, 0.57 eV on Bi3, 0.76 eV on Te1 and 1.48 eV on Te2. At saturation the heat on Bi1 is 0.72 eV, with chemical potentials, counted from the elements at 0 K, of −2.65 eV for Mg and 0.00 eV for Bi, in equilibrium with solid Bi₂S₃ from the Materials Project, solid Bi₄Te₃ from the Materials Project, solid Bi₂Te₂S from the Materials Project and solid Bi₂MgS₄ from OQMD. That heat depends on how stable solid Bi₂MgS₄ really is, for which only a predicted structure was used. The higher the heat at saturation, the less dissolves. The host lies 53 meV per atom above its competing phases of other formulas, and is taken as level with them for the chemical potentials, which is a convention: setting them by the host and some of those phases could move a heat by many times that much.", "With the Mg on Bi1, relaxing moves the nearest atoms: 3 S by 0.13 Å inwards; 3 Te by 0.04 Å inwards. The Mg ends 0.34 Å off the site, and as nearest neighbours has 3 S at 2.52 Å and 3 Te at 3.45 Å. By the cell's stress and the host's bulk modulus, each atom of Mg would shrink the crystal by 9.0 Å³, or 28% of a mean atom's volume. This state has no moments, and no run started with one on the solute.", "On Bi2 the Mg would change the volume by −10.5 Å³, and has 6 Te at 2.95 to 3.06 Å. On S it would change the volume by +6.9 Å³, ends 1.04 Å off the site, and has 3 S at 2.58 Å. On Bi3 it would change the volume by −14.1 Å³, ends 0.59 Å off the site, and has 3 Bi at 3.04 Å and 3 Te at 3.20 Å. On Te1 it would change the volume by −2.1 Å³, ends 0.66 Å off the site, and has 5 Bi at 3.00 to 3.31 Å.", "No site between the atoms was calculated. Each cell was relaxed again after the Mg had been pushed 0.3 Å off its place, so that no symmetry could hold it. That gained no more than 0.02 eV. A lower form may still have been missed. Zero-point motion and the entropy of vibrations are left out.", "Only the neutral solute was calculated. The host's bands only touch or overlap slightly, so the real crystal may have a gap, and a charged solute may then cost less.", "The remaining notes are on the crystal's structure and ground state.", "Another structure of this formula, one built by analogy with a form of Bi₃Te₂Se, in space group P-3m1 too but with its atoms arranged differently, lies 48 meV per atom below the crystal.", "The ground state's bands, in r²SCAN+rVV10, touch or overlap only slightly, and that functional can close a real gap."]}, "run_times": {"this_property": ["Choice of a supercell: 1 s on 16 vCPUs (AMD EPYC).", "r²SCAN+rVV10 single point (12 atoms, 168 k-points): 24 s on 16 vCPUs (AMD EPYC).", "r²SCAN+rVV10 single point, 14 runs: from 18 s (12 atoms, 168 k-points) to 5.9 min (84 atoms, 24 k-points, spin-polarised) on 16 vCPUs (AMD EPYC), summing to 32 min.", "r²SCAN+rVV10 relaxation in a fixed cell, 19 runs (84 atoms, 4 k-points): from 67 s (6 steps) to 4.0 min (20 steps) on 16 vCPUs (AMD EPYC), summing to 35 min.", "Together these used 18 vCPU-hours.", "Its runs, timed or not, include those on the perfect crystal, but not any shared ones behind its elements' energies and its competing phases."]}}